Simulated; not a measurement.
{"formula": "Rb3LiCd2F9", "space_group": "P-3m1", "property": "magnetic ground state among collinear orders", "method": {"name": "r²SCAN", "program": "dft", "known_error": "On oxides and halides that come out as metals without a U in our tests, it told rightly whether a magnet has a net moment or is an antiferromagnet in 25 of 44, and gave moments to 32 of 38 that have no magnetic order. Its competing phases and elements may have used any of our builds. Put on one zero, their energies agreed within 0.13 meV per atom in nine of ten, but about one magnetic run in fifty ended in another state."}, "notes": ["The moments are spins alone, and a site's is that within a sphere whose radius is about 0.4 of its atom's shortest bond.", "A label such as F1 counts that element's sites, in the structure's order.", "Without a U, r²SCAN can turn an insulating oxide or halide with moments into a metal.", "r²SCAN can give a metal moments that are too large, or that the real one lacks, and can choose the wrong order."], "caution": "Some of these results are doubtful; see the notes after them.", "structure": {"cell": {"a": 6.02, "c": 7.421}, "sites": [["Rb", "1a", 0, 0, 0], ["Rb", "2d", "1/3", "2/3", 0.3456], ["Li", "1b", 0, 0, 0.5], ["Cd", "2d", "1/3", "2/3", 0.8212], ["F", "3e", 0.5, 0, 0], ["F", "6i", 0.1612, 0.8388, 0.6638]], "relaxed_in": "r²SCAN", "starting_structure": "a calculated one from the Alexandria database"}, "values": {"magnetic_order": "ferromagnetic", "kind_of_order_is_decided_in_this_method": false, "net_moment_μB_per_formula_unit": 1.0, "magnetisation_T": 0.05, "site_moments_μB": {"Cd": 0.11, "F1": 0.09, "F2": 0.09}, "spin_polarisation_at_fermi_level_percent": -99, "whole_band_gap_of_the_insulating_spin_eV": 5.59, "list_of_orders": [{"order": "parallel spins", "energy_meV_per_magnetic_atom": 0}, {"order": "no moments", "energy_meV_per_magnetic_atom": 32}]}, "ground_state": {"method": "r²SCAN", "program": "dft", "energy_above_hull_meV_per_atom": 9}, "notes_on_the_results": {"notes": ["By their coarse meshes of k-points, the list's energies can be several meV off.", "The polarisation is averaged over about 0.1 eV, and is negative since it favours the minority spin.", "The magnetic order is undecided, since a rougher run with opposed spins, which are slight within the atomic spheres, ended near or below parallel spins and wasn't followed up. The values are for the lowest of the other states. The pairs that F bridges at over 140° are Cd–F–Cd at 4.37 Å (180°).", "No state is clearly lower than this one, of those found from seven collinear starts. The list's distances and energies, per Cd, are from rougher runs with fewer k-points, on the structure relaxed from parallel spins. With the full k-points, and relaxed only where that promised a gain, the best other state lies 31 meV per Cd higher. One rougher run, whose opposed spins are slight within the atomic spheres, ended 3.3 meV per Cd above parallel spins, and isn't counted among the other states. So parallel spins may lead by less or not at all.", "The ground state's Fermi level lies about 0.2 eV below a gap of about 5.2 eV, with 1 hole between them for every 15 atoms. It is a half-metal, with its gap in the majority spin."]}}